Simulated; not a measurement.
{"formula": "Rb3VCl7", "space_group": "P4/mbm", "property": "magnetic ground state among collinear orders", "method": {"name": "r²SCAN+U+rVV10 (U = 1 eV on V)", "program": "dft", "known_error": "On oxides and halides with a U in our tests, it told rightly whether a magnet has a net moment or is an antiferromagnet in 158 of 184, missed measured ordered moments by 0.3 μB on average, and gave an order to 10 of 11 that really have none. Its competing phases and elements may have used any of our builds. Put on one zero, their energies agreed within 0.13 meV per atom in nine of ten, but about one magnetic run in fifty ended in another state."}, "notes": ["The moments are spins alone, and a site's is that within a sphere whose radius is about 0.4 of its atom's shortest bond.", "In our tests on five chlorides and bromides, the gap in r²SCAN with a U was up to 1.5 eV too narrow.", "A U can give moments to a compound with one d electron that really has none, as it does the metal SrVO₃, and VO₂, whose ions really pair."], "caution": "Some of these results are doubtful; see the notes after them.", "values": {"magnetic_order": "ferromagnetic", "kind_of_order_is_decided_in_this_method": false, "net_moment_μB_per_formula_unit": 1.0, "magnetisation_T": 0.037, "site_moments_μB": {"V": 0.96}, "list_of_orders": [{"order": "spins opposed in all of the V–V pairs at 6.78 Å and all at 6.82 Å", "energy_meV_per_magnetic_atom": -0.3}, {"order": "spins opposed in all of the V–V pairs at 6.78 Å and half at 6.82 Å", "energy_meV_per_magnetic_atom": -0.2}, {"order": "spins opposed in all of the V–V pairs at 6.78 Å and none at 6.82 Å", "energy_meV_per_magnetic_atom": -0.2}, {"order": "spins opposed in none of the V–V pairs at 6.78 Å and all at 6.82 Å", "energy_meV_per_magnetic_atom": -0.1}, {"order": "parallel spins", "energy_meV_per_magnetic_atom": 0}]}, "structure": {"cell": {"a": 9.641, "c": 6.779}, "sites": [["Rb", "2a", 0, 0, 0], ["Rb", "4h", 0.1773, 0.6773, 0.5], ["V", "2d", 0, 0.5, 0], ["Cl", "2b", 0, 0, 0.5], ["Cl", "4g", 0.17, 0.67, 0], ["Cl", "8k", 0.3811, 0.8811, 0.2411]], "relaxed_in": "r²SCAN+U+rVV10 (U = 1 eV on V)", "starting_structure": "a calculated one from the Alexandria database"}, "ground_state": {"method": "r²SCAN+U+rVV10", "program": "dft", "energy_above_hull_meV_per_atom": 42}, "notes_on_the_results": {"notes": ["By their coarse meshes of k-points, the list's energies can be several meV off.", "The lowest orders that were compared lie within 1 meV per magnetic atom of each other, so in this method the crystal would order only below about 10 K, if at all, unless other pairs of spins couple more strongly.", "The magnetic order is undecided, since the lowest states are too close to rank with confidence. One of them has opposed spins and no net moment, and the values are for another.", "This is the lowest state found from seven collinear starts. The list's distances and energies, per V, are from rougher runs with fewer k-points, on the structure relaxed from parallel spins. The differences below zero are too small for those runs to tell, and the lowest had no final run. The gap depends on the order: in r²SCAN+U+rVV10 and on the same k-points, another state, with opposed spins and no net moment, has a gap that is 0.10 eV wider. In the rougher runs, an opposed order at −0.3 meV per V has a gap in r²SCAN+U+rVV10 that is 0.22 eV wider than parallel spins'. The list leaves out further states, from 0.0 up.", "The electrons with a U may settle in several states, and this is the lowest that a search found in this cell."]}}